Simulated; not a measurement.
{"formula": "SnSi2Te6", "space_group": "C2/c", "property": "refractive index and optical absorption", "method": {"name": "r²SCAN+rVV10 by independent particles, moved to HSE06's gap, without excitons, local fields, phonons or spin–orbit coupling", "program": "dft", "known_error": "In our tests on 54 crystals with direct gaps over 1.2 eV, it missed the refractive index measured below the gap by 3% on average, while Abbe numbers were about a quarter too high, and absorption near the edge was often only half the measured."}, "notes": ["Local fields, which are strong in a molecule or a molecular ion, would lower the index most along its bonds, and can halve the birefringence. If p, d or f levels of Te form a band edge, spin–orbit coupling mixes them, which can brighten a weak or forbidden transition, though not one that parity forbids, and can shrink the spread between polarisations.", "Coordinates of k are in the reciprocal axes of the conventional cell."], "caution": "The crystal's structure or ground state is in some doubt; see the notes after the results.", "structure": {"cell": {"a": 13.295, "b": 12.518, "c": 7.214, "beta": 104.18}, "sites": [["Sn", "4e", 0, 0.128, 0.25], ["Si", "8f", 0.193, 0.441, 0.2227], ["Te", "8f", 0.1131, 0.0662, 0.6714], ["Te", "8f", 0.1253, 0.3941, 0.5152], ["Te", "8f", 0.146, 0.2782, 0.003]], "relaxed_in": "r²SCAN+rVV10", "starting_structure": "a calculated one from the Alexandria database"}, "values": {"refractive_index_at_long_wavelengths": 3.92, "electronic_permittivity": 15.4, "refractive_index_at_589_nm": 4.02, "refractive_index_at_589_nm_by_polarisation": {"along a": 3.72, "along b": 3.96, "perpendicular to the ab plane": 4.41}, "birefringence_at_long_wavelengths": 0.745, "birefringence_at_589_nm": 0.69, "abbe_number": null, "onset_of_direct_absorption_at_1_per_μm_eV": 0.89, "onset_above_band_gap_eV": 0.29, "onset_of_direct_absorption_at_10_per_μm_eV": 1.15, "direct_absorption_at_589_nm_per_μm": 28, "efficiency_of_an_ideal_solar_cell_0.5_μm_thick_by_direct_absorption_percent": 15.6}, "ground_state": {"method": "r²SCAN+rVV10", "program": "dft", "energy_above_hull_meV_per_atom": 102, "magnetic_order": "none"}, "notes_on_the_results": {"notes": ["Every transition is moved up by 0.32 eV, which makes the least direct gap 0.89 eV, as in HSE06. The band gap in HSE06 is 0.60 eV, and without phonons nothing is absorbed between the two.", "The transition across r²SCAN+rVV10's least direct gap, at a point near k = (0.45, 0.17, −0.31), is weak: its Kane energy 2|p|²/m is 0.25 eV, as a mean over polarisations. The first transition at that point whose mean Kane energy is 1 eV or more lies 1.25 eV higher.", "Some polarisation reaches 1 per μm at 0.89 eV, and at 1.00 eV all of them do, a spread of 0.11 eV. The first polarisation lies at 36° from a and the last along b, 90° apart.", "Up to 8 eV, the mean ε₂, smoothed by 0.1 eV, has a peak of 15 at 2.8 eV.", "Light of 589 nm lies above the direct gap, so the index there is the real part of a complex one, which we haven't tested and which can change fast with the wavelength. The mean index doesn't rise from 656 nm to 486, where it is 3.94 and 3.82, so it has no Abbe number.", "Sunlight (AM1.5G) offers 62.2 mA/cm² above the band gap of 0.60 eV, of which a film 500 nm thick on a mirror, with no reflection at its front, absorbs 51.9 by direct transitions. With only the radiative loss of a perfect absorber with that gap, a film's efficiency would be 15.6%.", "The onsets share the error of HSE06's gap. In our tests on 27 semiconductors to which it gave under 1 eV, HSE06 missed the measured gap by 0.2 eV on average.", "The remaining notes are on the crystal's structure and ground state.", "In r²SCAN+rVV10, a gap as narrow as this crystal's is often half the real one, or less."]}, "run_times": {"this_property": ["HSE06 single point with band energies, 3 runs (18 atoms, 36 k-points): from 43 s (bands at 10 k-points) to 72 s (bands at 15 k-points) on 32 vCPUs (Intel Xeon), summing to 2.9 min.", "r²SCAN+rVV10 single point with independent-particle optics (18 atoms, 60 k-points, 219 bands, k·p interpolation between the k-points): 33 s on 16 vCPUs (AMD EPYC).", "r²SCAN+rVV10 single point with independent-particle optics (18 atoms, 60 k-points, 1 k-point for the optics, 30 empty bands): 16 s on 16 vCPUs (AMD EPYC).", "Together these used 1.8 vCPU-hours."]}}